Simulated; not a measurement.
{"formula": "Cu6Au5Sb", "space_group": "Immm", "property": "relaxed structure and formation energy", "method": {"name": "r²SCAN", "program": "dft", "known_error": "On alloys and other crystals with few anions or none in our tests, it missed measured formation enthalpies by 0.05 eV per atom and volumes by 1.5% on average. Its competing phases and elements may have used any of our builds. Put on one zero, their energies agreed within 0.13 meV per atom in nine of ten, but about one magnetic run in fifty ended in another state."}, "notes": ["A learned potential took the relaxation's first steps, and DFT finished it. No distortion of lower symmetry was looked for, except any that an order of spins or orbitals brings, so the crystal may be unstable against one.", "The values with spin–orbit coupling rest on a further run, with no atom moved. All the others leave it out.", "The hull is built from a list of measured and predicted phases of these elements, in the same method. Most of those were relaxed by a learned potential and then loosely by DFT, which in a few left the potential's cell as it was.", "In our tests the cohesive energies of 22 transition metals missed by 0.4 eV per atom on average, and a compound carries its elements' errors in proportion.", "The states at the Fermi level are averaged over about 0.1 eV.", "A label such as Cu1 counts that element's sites, in the structure's order.", "The formation energy is relative to fcc Cu, fcc Au and rhombohedral Sb.", "Our list of phases has no other structure of this formula, so none was compared."], "values": {"formation_energy_eV_per_atom": -0.002, "energy_above_hull_meV_per_atom": 50, "cohesive_energy_eV_per_atom": 3.59, "band_gap_eV": 0.0, "states_at_fermi_level_per_eV_per_atom": 0.29, "unenhanced_sommerfeld_coefficient_mJ_per_K2_per_mol_of_atoms": 0.68, "density_g_per_cm3": 13.7, "volume_Å3_per_atom": 15.02, "magnetic_order": "none", "formation_energy_with_spin_orbit_eV_per_atom": -0.008, "band_gap_with_spin_orbit_eV": 0.0, "states_at_fermi_level_with_spin_orbit_per_eV_per_atom": 0.29, "dimensions_of_bonding": 3, "is_polar": false, "nearest_neighbours_Å": {"Cu–Au": 2.65, "Cu–Sb": 2.75}, "neighbours": {"Cu1": "6 Au (2 at 2.67, 2 at 2.68 and 2 at 2.78 Å), 2 Sb at 2.75 Å and 4 Cu at 2.96 Å", "Cu2": "7 Au at 2.65 to 2.73 Å, 1 Sb at 2.75 Å and 4 Cu (2 at 2.90 and 2 at 2.96 Å) [cuboctahedron]", "Au1": "8 Cu (4 at 2.68 and 4 at 2.72 Å) and 4 Au at 2.93 Å [cuboctahedron]", "Au2": "8 Cu (2 at 2.67, 4 at 2.70 and 2 at 2.71 Å) and 4 Au (2 at 2.91 and 2 at 2.93 Å) [cuboctahedron]", "Au3": "8 Cu (2 at 2.65, 4 at 2.73 and 2 at 2.78 Å), 2 Au at 2.91 Å and 2 Sb at 2.96 Å [cuboctahedron]", "Sb": "8 Cu at 2.75 Å and 4 Au at 2.96 Å [cuboctahedron]"}, "lowest_mixture_of_other_formulas": [{"formula": "CuAu", "space_group": "P4/mmm", "share_of_atoms": 0.625, "formation_energy_eV_per_atom": -0.055, "structure_is_from": "the Materials Project"}, {"formula": "Cu3Au", "space_group": "Pm-3m", "share_of_atoms": 0.25, "formation_energy_eV_per_atom": -0.041, "structure_is_from": "the Materials Project"}, {"formula": "AuSb2", "space_group": "Pa-3", "share_of_atoms": 0.125, "formation_energy_eV_per_atom": -0.059, "structure_is_from": "the Materials Project"}], "energy_above_that_mixture_meV_per_atom": 50}, "structure": {"cell": {"a": 4.15, "b": 6.975, "c": 12.456}, "sites": [["Cu", "4g", 0, 0.2422, 0], ["Cu", "8l", 0, 0.2533, 0.331], ["Au", "2b", 0, 0.5, 0.5], ["Au", "4i", 0, 0, 0.1661], ["Au", "4j", 0.5, 0, 0.3302], ["Sb", "2c", 0.5, 0.5, 0]], "relaxed_in": "r²SCAN", "before_relaxation": {"source": "a calculated one from the Alexandria database", "space_group": "Immm", "cell": {"a": 4.157, "b": 7.117, "c": 12.622}, "sites": [["Cu", "4g", 0, 0.2433, 0], ["Cu", "8l", 0, 0.2532, 0.3306], ["Au", "2b", 0, 0.5, 0.5], ["Au", "4i", 0, 0, 0.1658], ["Au", "4j", 0.5, 0, 0.331], ["Sb", "2c", 0.5, 0.5, 0]]}}, "notes_on_the_results": {"notes": ["No lower state came from starting with parallel spins."]}, "run_times": {"relaxation_and_ground_state": ["The learned potential PET-MAD, first guess at the structure, which DFT may not use (12 atoms): 14 s on 4 vCPUs (AMD EPYC).", "r²SCAN single point, 5 runs (12 atoms): from 20 s (192 k-points, light settings) to 53 s (480 k-points) on 4 vCPUs (Intel Xeon), summing to 2.8 min.", "r²SCAN relaxation, 2 runs (12 atoms, 6 steps): 15 s (480 k-points) and 21 s (225 k-points) on 16 vCPUs.", "r²SCAN single point with band energies (12 atoms, 240 k-points, bands at 192 k-points): 29 s on 16 vCPUs (Intel Xeon).", "r²SCAN single point with density of states (12 atoms, 135 k-points, 1,080-point k-mesh for the density of states): 9 s on 16 vCPUs (AMD EPYC).", "r²SCAN+SOC single point with density of states (12 atoms, 135 k-points, 1,080-point k-mesh for the density of states): 41 s on 16 vCPUs (AMD EPYC).", "Together these used 43 vCPU-minutes."]}}